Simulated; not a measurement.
{"formula": "SrAs2O6", "space_group": "P-31m", "property": "point defect", "of": {"defect": "Cl on O's site"}, "method": {"name": "HSE06 supercell at one k-point, with the atoms held where r²SCAN left them after a search in PBEsol, and corrected for its size", "program": "VASP 6.6.1, with our DFT code for the band gap and the permittivities, and pydefect 0.10.1 for the correction"}, "notes": ["Charges from +1 to −3 were calculated, in a supercell of 72 atoms whose images lie 9.7 Å apart. There, at one mean-value k-point, away from Γ, VASP relaxed 17 defect structures with PBEsol, and then, with r²SCAN, the best at each charge that the defect held. A relaxation stops, often at its first step in the second functional, once it is predicted to gain under 4 meV more in the first or 8 meV in the second, and that gain is counted. One that runs out of steps may have up to 50 meV left. The size correction (after Kumagai and Oba) uses a static permittivity of 6.9 to 11.0 by axis.", "The study in r²SCAN has these doubts. A charge more negative than −1 would be unusual for this defect, and isn't counted. Its last electrons may be trapped on the host's atoms beside it. Whether a charge more negative than −1 is stable isn't known, since that turns on an energy that this method can't give. The hybrid ran only on its structures, so a level beside a charge of −2 isn't settled here either.", "Only the nearest neighbours are listed, so longer bonds may be left out.", "The remaining notes are on the crystal's structure and ground state.", "The gap in r²SCAN is typically 20 to 30% too narrow, by our tests."], "caution": "Some of these results are doubtful; see the notes after them.", "values": {"host_band_gap_eV": 5.59, "stable_charges": [1, -1], "further_charges_may_be_stable": true, "transition_levels": [{"charges": "+1/-1", "above_valence_band_eV": 4.44, "below_conduction_band_eV": 1.15}]}, "structure": {"cell": {"a": 4.871, "c": 5.461}, "sites": [["Sr", "1a", 0, 0, 0], ["As", "2d", "1/3", "2/3", 0.5], ["O", "6k", 0.3829, 0, 0.31]], "relaxed_in": "r²SCAN", "starting_structure": "a calculated one from the Materials Project"}, "ground_state": {"method": "r²SCAN", "program": "our DFT code", "energy_above_hull_meV_per_atom": 0, "magnetic_order": "none"}, "notes_on_the_results": {"notes": ["VASP then ran HSE06 on five of the defect's structures and on the perfect cell, with the atoms held. Those are the states that were stable in r²SCAN or might become so, and the hybrid hasn't tested any other charge. The valence-band top is the perfect cell's highest level, moved by r²SCAN's step from its k-point to the true top, and the gap of 5.6 eV is HSE06's by our DFT code.", "As the Fermi level rises through the gap, the defect's charge seems to go from +1 to −1, then −3. (+1/−1) lies 4.44 eV above the valence-band top and 1.15 eV below the conduction-band bottom. It takes more than one electron at once, but there the charge 0 lies 0.05 eV higher, so near that a negative U isn't shown. (−1/−3) isn't settled, and came out 5.24 eV above the valence-band top and 0.35 eV below the conduction-band bottom. It takes more than one electron at once, but there the charge −2 lies 0.02 eV higher, so near that a negative U isn't shown.", "Counting from the valence-band top, the study from r²SCAN's energies, in the same gap, has (+1/0) at 4.37 eV; (0/−1) at 4.39 eV; (−1/−2) at 5.08 eV; (−2/−3) at 5.15 eV. Not all of that study's levels are settled.", "At a charge of +1, it has 2 As at 2.43 Å, 2 Sr at 2.70 to 3.13 Å and 5 O at 2.75 to 2.85 Å, where O had 2 As at 1.84 Å, 5 O at 2.37 to 2.63 Å and 1 Sr at 2.52 Å, and lies 0.7 Å off the site. At a charge of −1, it has 2 As at 2.57 to 2.78 Å, 4 O at 2.58 to 2.92 Å and 2 Sr at 2.67 to 2.94 Å, where O had 2 As at 1.84 Å, 1 Sr at 2.52 Å and 2 O at 2.63 Å, and lies 1.1 Å off the site. At a charge of −3, it has 2 Sr at 2.61 to 2.82 Å, 6 O at 2.65 to 3.14 Å and 2 As at 2.90 to 2.97 Å, where O had 2 As at 1.84 Å, 1 Sr at 2.52 Å and 3 O at 2.63 Å, and lies 1.3 Å off the site, and one O atom has moved 0.8 Å away from the defect's site.", "HSE06 often makes so wide a gap too narrow, by a few tenths of an eV or, in the widest, by over 2 eV, so levels may lie further from one edge or both than is given, and one just inside the true gap may be missed.", "Another form of this crystal is 1 meV per atom lower, so this one may be unstable to a distortion that this supercell can't hold."], "on_the_method": {"known_error": "Twenty donors' levels were 0.13 eV from measured ones on average, but the eight deeper than 0.1 eV were 0.3 off and the worst 1.2."}}, "run_times": {"this_property": ["Our DFT code, r²SCAN single point (9 atoms, 96 k-points): 3 s on 4 vCPUs (AMD EPYC 9R45).", "Our DFT code, HSE06 single point with band energies (9 atoms, 4×4×4 k-mesh, bands at 5 k-points): 32 s on 16 vCPUs (Intel Xeon).", "Our DFT code, r²SCAN single point with band energies (9 atoms, 6×6×6 k-mesh, bands at 4 k-points): 6 s on 4 vCPUs (Intel Xeon).", "Our DFT code, r²SCAN DFPT Γ-point phonons, permittivity and Born charges with their ground state (9 atoms, 96 k-points, further k-points of its own for the field's response): 12 s on 16 vCPUs (AMD EPYC).", "pydefect, finite-size charge corrections, 22 runs: 2 to 4 s each on 4 vCPUs, summing to 51 s.", "Its runs, timed or not, include those on the perfect crystal, and the semilocal search for the defect's structures."]}}